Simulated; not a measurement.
{"formula": "DyMn6Sn6", "space_group": "P6/mmm", "property": "surface energy and work function", "of": {"face": "(1 0 -1 0)", "terminations": ["DyMn2Sn2, with 2 Sn at 1.63 Å beneath it as cut", "2 Sn, with 4 Mn at 0.82 Å beneath it as cut"]}, "method": {"name": "r²SCAN on a slab", "program": "our DFT code", "known_error": "In our r²SCAN tests on four faces of Fe and Ni, work functions were 0.25 to 1.0 eV too low, and Fe's mean surface energy matched measurement; other magnets' are untested."}, "notes": ["The slab was started in the crystal's magnetic order, and no other was tried at the face.", "The surface stress is rough: in our test on one face of a metal, it went from 0.8 to 1.9 N/m with the mesh and the thickness.", "The moments are sizes, for each element's outermost atoms, however deep those lie. Each is within a sphere whose radius is about 0.4 of its atom's shortest bond, so a change in that bond at the face changes the value by that alone.", "The cut breaks 15.6 Mn–Sn (2.77 to 2.97 Å), 15.6 Sn–Sn (3.23 to 3.61 Å), 7.8 Mn–Mn (2.80 to 2.84 Å), 5.9 Dy–Mn (3.59 to 3.61 Å) and 5.9 Dy–Sn (3.23 to 3.28 Å) bonds per nm², for the two new faces together.", "The slab's two sides differ, so its energy and stress are their means, and any pair of numbers is in the order of the terminations.", "The slab is bare and stoichiometric. A learned potential (PET-OMat) chose its cut and starting positions, from which r²SCAN relaxed it, with its middle held. A reconstruction may have been missed, and no other thickness was tried.", "The values leave out spin–orbit coupling.", "The remaining notes are on the crystal's structure and ground state.", "Dy is calculated as trivalent, with its 4f electrons held in the core, so their moment and levels are left out. Its PAW file is pslibrary's, regenerated with an added f projector that was set by agreement with VASP.", "The ground state's values with spin–orbit coupling are our DFT code's without it, plus the changes that VASP finds in r²SCAN, since our DFT code can't add it with our PAW files that hold 4f electrons in the core.", "r²SCAN can give a metal moments that are too large, or that the real one lacks, and can choose the wrong order.", "r²SCAN's large moments on Mn made several metals' volumes over 5% too large in our tests."], "caution": "The crystal's structure or ground state is in some doubt; see the notes after the results.", "structure": {"cell": {"a": 5.649, "c": 9.076}, "sites": [["Dy", "1a", 0, 0, 0], ["Mn", "6i", 0.5, 0, 0.247], ["Sn", "2c", "1/3", "2/3", 0], ["Sn", "2d", "1/3", "2/3", 0.5], ["Sn", "2e", 0, 0, 0.3385]], "relaxed_in": "r²SCAN", "starting_structure": "a calculated one from the Materials Project", "slab": {"atoms": 78, "thickness_A": 14.7, "surface_cell": {"a": 10.65, "b": 10.72, "gamma": 116.2}}}, "values": {"mean_surface_energy_J_per_m2": 0.93, "work_function_eV": [3.88, 4.43], "mean_tensile_surface_stress_averaged_over_directions_N_per_m": 0.7, "outer_atoms_move_out_from_slab_middle_A": [{"Sn": 0.09, "Mn": 0.04, "Dy": -0.15}, {"Sn": {"least": 0.05, "greatest": 0.17}}], "moment_within_spheres_of_topmost_atoms_μB": [{"Mn": 4.19}, {"Mn": 3.83}], "their_moment_within_spheres_in_the_crystal_μB": [{"Mn": 3.57}, {"Mn": 3.61}]}, "ground_state": {"method": "r²SCAN", "program": "our DFT code", "energy_above_hull_meV_per_atom": 4, "magnetic_order_without_4f_moments": "antiferromagnetic", "kind_of_order_is_decided_in_this_method": false}, "notes_on_the_results": {"notes": ["The remaining notes are on the crystal's structure and ground state.", "The magnetic order is undecided, since the lowest states are too close to rank with confidence.", "In its magnetic order, a distortion strains the crystal by up to 0.5% and shifts atoms by up to 0.03 Å, which is averaged out in the structure that is given."]}, "run_times": {"this_property": ["The learned potential PET-OMat, first guess at the structure, which DFT may not use (26 atoms): 12 s on 4 vCPUs (AMD EPYC).", "The learned potential PET-OMat, screening and relaxations of candidate slabs, 3 runs (at most 96 atoms): from 34 s (1 face) to 94 s (6 faces) on 16 vCPUs (AMD EPYC), summing to 3.0 min.", "Our DFT code, r²SCAN relaxation in a fixed cell, 3 runs (spin-polarised, cell with vacuum): from 2.0 min (52 atoms, 28 k-points, 4 steps) to 6.5 min (78 atoms, 16 k-points, 6 steps) on 16 vCPUs, summing to 13 min.", "Our DFT code, r²SCAN single point, 5 runs (spin-polarised): from 2.3 min to 17 min (both of those: 52 atoms, 60 k-points, cell with vacuum) on 16 vCPUs, summing to 34 min.", "Our DFT code, r²SCAN single point (78 atoms, 36 k-points, spin-polarised, cell with vacuum): 9.2 min on 32 vCPUs (Intel Xeon).", "Together these used 18 vCPU-hours.", "These runs were for 3 cuts of its faces together."]}}